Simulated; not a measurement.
{"formula": "SnP2O3Cl8", "space_group": "P-1", "property": "effective masses", "method": {"name": "r²SCAN+rVV10 without spin–orbit coupling or phonons, as the bare bands' conductivity masses, averaged over each edge's carriers at 300 K", "program": "The DFT code and BoltzTraP2 26.3.1"}, "notes": ["A carrier's mass is the harmonic mean over directions.", "The distance to the next band is the least at one k-point, among the states within 0.1 eV of the edge.", "A density-of-states mass gives the effective density of states at 300 K, and can lie under the conductivity mass where a band isn't parabolic.", "Values are capped at 50 mₑ. A heavier mass is only rough, and the interpolation's noise can make it far too light.", "Coordinates of k are in the reciprocal axes of the conventional cell.", "The remaining notes are on the crystal's structure and ground state.", "In a crystal of molecules, the gap in r²SCAN+rVV10 was typically 35 to 45% narrower than by G₀W₀ in our tests."], "caution": "Some of these results are doubtful; see the notes after them.", "structure": {"cell": {"a": 8.445, "b": 8.791, "c": 10.476, "alpha": 69.91, "beta": 71.09, "gamma": 65.12}, "sites": [["Sn", "2i", 0.094, 0.2085, 0.2598], ["P", "2i", 0.2148, 0.7865, 0.4349], ["P", "2i", 0.2256, 0.8065, 0.8731], ["O", "2i", 0.0527, 0.8096, 0.8639], ["O", "2i", 0.1393, 0.8034, 0.5824], ["O", "2i", 0.1459, 0.9378, 0.3201], ["Cl", "2i", 0.0423, 0.4883, 0.7987], ["Cl", "2i", 0.1826, 0.5865, 0.4113], ["Cl", "2i", 0.2189, 0.7965, 0.0651], ["Cl", "2i", 0.2528, 0.1777, 0.4222], ["Cl", "2i", 0.2777, 0.0156, 0.7573], ["Cl", "2i", 0.3359, 0.1735, 0.0687], ["Cl", "2i", 0.4293, 0.6065, 0.8194], ["Cl", "2i", 0.4794, 0.7194, 0.4018]], "relaxed_in": "r²SCAN+rVV10", "starting_structure": "a measured one from the Crystallography Open Database"}, "values": {"electron_mass_mₑ": 1.1, "electron_masses_by_direction_mₑ": {"at 18° from a": 0.96, "at 34° from the normal to the ac plane": 1.1, "at 30° from c": 1.4}, "electron_density_of_states_mass_mₑ": 1.0, "effective_density_of_conduction_states_at_300_K_per_cm3": 2.6e+19, "conduction_bottom_at": "Γ", "distance_to_the_next_conduction_band_eV": 0.36, "hole_mass_mₑ": 46, "hole_masses_by_direction_mₑ": {"at 39° from the normal to the bc plane": 30, "at 29° from the normal to the ab plane": 50, "at 34° from a": "over 50"}, "hole_density_of_states_mass_mₑ": 14, "effective_density_of_valence_states_at_300_K_per_cm3": 1.3e+21, "valence_top_at": "zone-boundary point k = (0.5, 0.5, 0)", "distance_to_the_next_valence_band_eV": 0.04}, "ground_state": {"method": "r²SCAN+rVV10", "program": "dft", "energy_above_hull_meV_per_atom": 0, "magnetic_order": "none"}, "notes_on_the_results": {"notes": ["Holes, whose edge lies at the zone-boundary point k = (0.5, 0.5, 0): 30.4 mₑ at 39° from the normal to the bc plane, 49.8 at 29° from the normal to the ab plane and 84 at 34° from a, with a harmonic mean of 46.2. Their density-of-states mass, with all bands and valleys, is 14.2 mₑ. At the edge's own wavevector, the next band lies 0.12 eV lower. Among the states within 0.1 eV of the edge, that vertical distance falls to about 0.04 eV."], "on_the_method": {"known_error": "We have no test on crystals of molecules or on bands as narrow as its holes', whose masses depend strongly on the functional, and whose real carriers often hop as small polarons."}}, "run_times": {"this_property": ["r²SCAN+rVV10 single point with band energies, 5 runs (28 atoms, 18 k-points): from 24 s (bands at 90 k-points) to 74 s (bands at 320 k-points) on 16 vCPUs (AMD EPYC), summing to 3.8 min.", "BoltzTraP2, band interpolation and Boltzmann transport (28 atoms, 9 bands, 260 irreducible k-points): 7 s on 4 vCPUs (AMD EPYC).", "Together these used 62 vCPU-minutes."]}}